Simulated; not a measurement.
{"formula": "Zr5Zn2", "space_group": "C2/c", "property": "Bader charges", "method": {"name": "r²SCAN, with Bader's analysis of the density", "program": "our DFT code", "known_error": "In our tests on over 100 crystals, our DFT code's and VASP's mean charges of an element differed by 0.01 e in the median, and by about 0.3 e at most, in perchlorates, where our DFT code's match a calculation with all the electrons."}, "notes": ["Sites are numbered by element in the order of the structure's list, and are given only where an element's atoms differ by 0.05 e or more.", "A Bader charge is not an oxidation state: in a salt it's usually smaller, and in an alloy it also counts how the atoms share the space.", "Our own script averages the atoms' charges, and gives any maximum of the density on a bond between two like atoms of a non-metal or metalloid to those atoms.", "Electrons between the atoms, as in an electride, count as an atom's unless the density has a maximum there."], "structure": {"cell": {"a": 13.962, "b": 5.226, "c": 7.926, "beta": 96.66}, "sites": [["Zr", "4e", 0, 0.2248, 0.25], ["Zr", "8f", 0.1273, 0.2095, 0.9575], ["Zr", "8f", 0.2293, 0.3487, 0.315], ["Zn", "8f", 0.0766, 0.312, 0.5995]], "relaxed_in": "r²SCAN", "starting_structure": "a calculated one from the Alexandria database"}, "values": {"mean_charges_e": {"Zr": 0.51, "Zn": -1.27}, "charges_of_unlike_sites_e": {"Zr1": 0.81, "Zr2": 0.74, "Zr3": 0.12}, "mean_basin_volumes_Å3": {"Zr": 20.0, "Zn": 21.8}}, "ground_state": {"method": "r²SCAN", "program": "our DFT code", "energy_above_hull_meV_per_atom": 55, "magnetic_order": "none"}, "run_times": {"this_property": ["Our DFT code, r²SCAN single point with Bader charges (14 atoms, 360 k-points): 22 s on 16 vCPUs (AMD EPYC)."]}}